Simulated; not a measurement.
{"title": "SF₄ breaking its S–F bond, on bare β-Si₃N₄(10-10)", "sort": "an etchant's dissociation", "process": "chemical etching, by neutral molecules or atoms in a vacuum, with no ions, light or solvent", "equation": "the surface + SF₄(g) → F (on 1 Si) + SF₃ (on 2 N), with the surface's N44–Si80 and N45–Si81 parted", "notation": "A star marks an atom that is bound to the rest of the solid, a dot a dangling bond, and (g) one molecule or atom in the gas.", "surface": "bare β-Si₃N₄(10-10).", "molecules": ["SF₄, sulfur tetrafluoride"], "series": [{"series": "A molecule breaks one of its bonds on a bare surface (the surface: bare β-Si₃N₄(10-10))", "what_changes": "the etchant", "here": "SF₄"}, {"series": "A molecule breaks one of its bonds on a bare surface (the etchant: SF₄)", "what_changes": "the surface and its site", "here": "bare β-Si₃N₄(10-10)"}], "method": {"slab": "The slab was cut from the bulk crystal, with six planes of Si. Its lowest layers are held at the bulk's places, and their cut bonds are capped with H. Its top was annealed with the learned potential PET-MAD-S 1.6, and r²SCAN+rVV10 then chose among several forms. For this record DFT relaxed all but the 48 held atoms of the slab's 96 (Si₃₆N₄₈H₁₂), in a periodic cell of 11.56 by 11.56 Å at 98° (1.32 nm²) that is 25 Å high. The cell's sides and the held atoms' places were set beforehand, with our DFT code, another plane-wave PAW code.", "dft": "Plane-wave PAW DFT in VASP 6.6.1, with a cutoff of 500 eV, the Γ point alone, Gaussian smearing of 0.01 eV and a dipole correction. Each gas is one molecule in a box, at the same cutoff. The PAW datasets are VASP's F_GW_new, H_GW, N_GW_new, S_h and Si, whose projectors are applied in real space on slabs. Structures were converged on r²SCAN+rVV10's own forces, to 0.03 eV/Å unless a doubt says otherwise, by our optimiser, in which a learned potential only chooses the next point. Each energy is then a single point from a fresh start, with its total moment held at a whole number. Where a closed shell on a slab had orbitals that polarise easily, or a narrow gap, a start with opposed moments was tried too, and a triplet if that won, if the gap was narrow or, in r²SCAN+rVV10, if one atom had filled and empty levels close together. A molecule with a small gap was tried at other total moments. Other methods began from r²SCAN+rVV10's moments, and on a slab kept an open shell's total. The lowest state is given, and that search can miss a lower one. The values in HSE06-D3(BJ), rev-vdW-DF2 and RPBE are such single points on r²SCAN+rVV10's structures, and not those methods' own minima or saddles. RPBE has no dispersion term, so can put a state that dispersion binds, as it does a large adsorbed molecule, far too high. Short launches in RPBE start each run, seed its spins, and print the charges of r²SCAN+rVV10's orbitals, which they then hold still. Their energies and forces, of which VASP can warn, aren't used. HSE06's exact exchange is on VASP's coarser grid (PRECFOCK = Fast), which by an estimate puts about 1% of such cases off by 0.02 to 0.05 eV, or over 10% of a small value.", "search": "Paths were searched with the potential PET-MAD (PET-MAD-S 1.6, learned from r²SCAN without spin), with D3(BJ) added. From 8 choices of reacting atoms it relaxed 80 poses with the bonds half made, tried to climb from 16 of them to saddles, and drove the bonds from 10 other starts, and found 10 paths, repeats included. One of the lowest paths was then tried in DFT. A lower path, or another reaction altogether, may exist. Any barrier between the gas and the path's start wasn't searched for in DFT. Beside those counts, a second search from 36 new starts, with another learned potential, offered DFT no further path. The lowest product was sought from poses of the whole gas, and then by 208 relaxations in another learned potential, with the fragments set down at random sites or as in like cases' products. DFT relaxed 5 of the forms that those searches gave. The times that are listed leave out those searches' runs on the potentials.", "zero_point_terms": "They are harmonic, from the vibrations of 12 atoms at and around the reacting bonds, with all the others held. DFT's are from central differences of 0.03 Å, which soften the turning of an X–H, so that a free H₂'s or HF's reads up to about 200i cm⁻¹. "}, "known_errors": ["This sort of step hasn't been checked against measurements. Where 17 saddles from the same search were set against experiments, mostly for small molecules on silicon and metals, r²SCAN+rVV10's energy from the gas was off by 0.38 eV on average (70% of their mean size), and too low in 16. These checks, and any counts of repeated searches, are from calculations in our DFT code, another code. The quickest 26 of 28 steps that were searched afresh in both codes had the same sort of outcome, though in one a search found only a part of the path. Their r²SCAN+rVV10 barriers and other energies differed by a mean 0.018 eV (under 2%), and by at most 0.05 eV but for two reaction energies (0.13 and 0.28 eV), whose searches probably found different products. The other 2 weren't compared.", "In a random 44 steps with a whole barrier, a harder search from another seed moved that by a mean 0.04 eV (3%), and lowered no highest saddle by over 0.05 eV, but in two it found only a barrier 0.3 or 0.5 eV (5 or 48%) higher. Of eight with a partial or stray path, it lowered one by 1.05 eV (75% of those barriers' mean). Of 11 with no barrier, it gave a saddle in one. ", "Energies are electronic ones, extrapolated to no smearing, with no zero-point, thermal or entropy terms and no spin–orbit coupling. They hold for this slab and coverage, and the slab's size wasn't varied for this case."], "doubts": ["Some of these results are doubtful; see the notes after them."], "reacting_bonds": {"mechanism_searched": "One S–F bond parts. The halves were drawn towards open atoms of the surface, but are free to end anywhere, or to part further.", "site_and_mechanism": "with F drawn to Si and S to N", "bonds_to_break": ["F100–S97"], "pairs_that_the_search_drew_together": ["Si79–F100", "N73–S97"]}, "outcome": "No barrier was found along this path. DFT followed it downhill to the reacted state. It starts 0.42 eV below the reactants apart, with the gas's nearest atom 3.3 Å from one of the surface's. The lowest product found with no other bond of the gas parted is F (on 1 Si) + SF₃ (on 1 N), with the surface's N44–Si80 and N45–Si81 and N47–Si83 parted.", "values": [{"quantity": "barrier from the path's start to its end", "definition": "No saddle was found, in r²SCAN+rVV10. The other methods didn't test that.", "eV": {"r²SCAN+rVV10": 0.0}}, {"quantity": "reaction energy", "definition": "The energy of the path's end less that of the reactants apart. It's negative where the step releases energy. The product is the minimum in which this path ends, and may not be the lowest.", "eV": {"r²SCAN+rVV10": -4.47, "HSE06-D3(BJ)": -4.28, "rev-vdW-DF2": -4.17, "RPBE": -3.23}, "agreement": "The slab's 3 methods with dispersion agree on the sign, and span 0.30 eV, or 7% of r²SCAN+rVV10's value. RPBE, without dispersion, has the same sign as r²SCAN+rVV10.", "zero_point_term_to_add_eV": {"r²SCAN+rVV10": 0.04}}, {"quantity": "reaction energy to the lowest product found", "definition": "The energy of the same bond's splitting, to the lowest product of a separate search over sites and conformers, which a learned potential proposed and DFT relaxed. No path to that product was calculated. This case's series take this value. In it S97 is bonded to F99, N76, F100 and F101; F98 is bonded to Si81. The lowest product also has N43–Si79 formed, and N44–Si80 and N45–Si81 parted, which its energy includes.", "eV": {"HSE06-D3(BJ)": -4.72, "rev-vdW-DF2": -4.46, "RPBE": -3.36}}], "states": {"about": "All of these are r²SCAN+rVV10's, unless a key names another method. An atom's number is its place in the cell, and a bonded neighbour is any atom within about 1.3 times the sum of the covalent radii, which at a saddle can be a mere contact. Energies count from the surface before the step, with any arriving gas far away. A slab's gap and edges are those of the whole thin slab at its k-points, surface states and underside included, so they aren't the material's own. Where a molecule has no bound empty level, its LUMO is a state of its box. The dipole is the whole cell's, and is positive where its positive end is on top. Bader's charges are from VASP's smooth valence density, in basins that critic2 found, and in tests lay up to 0.23 e from those of our DFT code (about 6% of Si's, and 10% of H's). ", "in_order": [{"state": "the surface before the step", "is": "a minimum", "bonded_neighbours_Å": {"N73": "Si49 1.61, Si55 1.62", "Si79": "N65 1.63, N69 1.65, N67 1.65"}, "bader_charges_e": {"N73": -2.18, "Si79": 2.99}, "gap_eV": {"r²SCAN+rVV10": 1.86, "HSE06-D3(BJ)": 2.74}, "band_edges_from_the_vacuum_eV": {"r²SCAN+rVV10": {"highest_filled": -5.13, "lowest_empty": -3.27}, "HSE06-D3(BJ)": {"highest_filled": -5.7, "lowest_empty": -2.96}}, "dipole_e_Å": -0.93}, {"state": "the arriving gas", "is": "a molecule of SF₄", "lengths_Å": {"F100–S97": 1.67}, "bonded_neighbours_Å": {"S97": "F98 1.56, F99 1.56, F100 1.67, F101 1.67", "F100": "S97 1.67"}, "bader_charges_e": {"S97": 2.6, "F100": -0.65}, "homo_lumo_gap_eV": {"r²SCAN+rVV10": 5.7, "HSE06-D3(BJ)": 7.05}}, {"state": "the path's start", "is": "no minimum, but the point from which DFT's free relaxation began, as the potential's search placed it", "energy_eV": -0.42, "lengths_Å": {"F100–S97": 1.7, "Si79–F100": 3.38, "N73–S97": 3.6}}, {"state": "the path's end", "is": "a minimum", "energy_eV": -4.47, "lengths_Å": {"F100–S97": 3.33, "Si79–F100": 1.58, "N73–S97": 2.06}, "bonded_neighbours_Å": {"N73": "Si55 1.66, Si49 1.68, S97 2.06", "Si79": "F100 1.58, N65 1.69, N69 1.73, N67 1.74", "S97": "F101 1.60, F98 1.64, F99 1.64, N73 2.06, N75 2.08", "F100": "Si79 1.58"}, "bader_charges_e": {"N73": -2.0, "Si79": 3.15, "S97": 2.19, "F100": -0.85, "sum over the atoms from the gas": -0.62}, "gap_eV": {"r²SCAN+rVV10": 2.13, "HSE06-D3(BJ)": 3.01}, "dipole_e_Å": -1.11, "other_bonds_since_the_reactants": "N75–S97 formed, and N44–Si80 and N45–Si81 parted"}]}, "structures": {"about": "Positions in Å of the reacting groups and the atoms that hold them, with the vacuum along +z. The minima and saddles are r²SCAN+rVV10's. The slab is periodic in its plane, so two bonded atoms may be printed a cell apart.", "the path's start": "Si49 4.00 10.17 11.40; Si55 5.81 12.21 11.65; N65 0.35 8.13 12.02; N67 3.03 9.00 12.36; N69 0.87 10.89 12.36; N73 4.87 11.11 12.39; N75 2.71 13.00 12.38; Si79 1.41 9.33 12.35; S97 3.89 11.17 15.85; F98 4.69 9.87 16.17; F99 3.16 11.38 17.21; F100 2.60 10.16 15.40; F101 5.17 12.03 16.48", "the path's end": "Si49 3.94 10.05 11.32; Si55 5.79 12.19 11.65; N65 0.32 8.10 12.06; N67 2.98 8.95 12.33; N69 0.82 10.83 12.33; N73 4.74 11.10 12.36; N75 2.71 12.87 12.36; Si79 1.33 9.24 12.79; S97 3.44 11.62 13.86; F98 4.24 10.72 14.97; F99 2.45 12.27 15.01; F100 1.26 9.15 14.36; F101 4.46 12.81 14.17"}, "notes_on_the_results": {"doubts": ["This is the cleaved face, on which half of the threefold Si atoms have sunk towards a fourth N. It has states in the gap.", "By the path's end, N44–Si80 and N45–Si81 parted too. The search didn't ask for that, and the energies include it."]}, "run_times": ["search for the step's paths with the learned potential PET-MAD and D3(BJ) (101 atoms): 1,359 s on 16 vCPUs (AMD EPYC).", "starts for a second search with the learned potential PET-MAD and D3(BJ) (101 atoms): 308 s on 8 vCPUs (AMD EPYC).", "searches for saddles and their ends with a learned potential, and not DFT (101 atoms): 103 s on one shared H100.", "r²SCAN+rVV10 relaxation in VASP, with the learned potential PET-MAD choosing the steps, 6 runs (96 to 101 atoms): 118 to 811 s each on 32 vCPUs (AMD EPYC, Intel Xeon).", "r²SCAN+rVV10 single point in VASP, after a rough start in RPBE, 8 runs (96 to 101 atoms): 200 to 238 s each on 32 vCPUs (AMD EPYC, Intel Xeon).", "r²SCAN+rVV10 relaxation of a molecule in VASP, with the learned potential PET-MAD choosing the steps (5 atoms): 310 s on 8 vCPUs (AMD EPYC).", "r²SCAN+rVV10 single point of a molecule in VASP, after a rough start in RPBE (5 atoms): 101 s on 8 vCPUs (AMD EPYC).", "r²SCAN+rVV10 search for saddles and their ends in VASP, with the learned potential PET-MAD choosing the steps (101 atoms): 989 s on 32 vCPUs (AMD EPYC).", "rev-vdW-DF2 single point in VASP, after a rough start in RPBE, 3 runs (96 to 101 atoms): 180 to 229 s each on 16 vCPUs (AMD EPYC).", "RPBE single point in VASP, after a rough start in RPBE, 3 runs (96 to 101 atoms): 141 to 193 s each on 16 vCPUs (AMD EPYC).", "HSE06-D3(BJ) single point in VASP, after a rough start in RPBE, 3 runs (96 to 101 atoms): 334 to 416 s each on 32 vCPUs (AMD EPYC, Intel Xeon).", "rev-vdW-DF2 single point of a molecule in VASP, after a rough start in RPBE (5 atoms): 42 s on 8 vCPUs (AMD EPYC).", "RPBE single point of a molecule in VASP, after a rough start in RPBE (5 atoms): 24 s on 8 vCPUs (AMD EPYC).", "HSE06-D3(BJ) single point of a molecule in VASP, after a rough start in RPBE (5 atoms): 31 s on 8 vCPUs (AMD EPYC).", "r²SCAN+rVV10 force constants by finite differences in VASP, 2 runs (96 to 101 atoms): 2,631 to 3,656 s each on 32 vCPUs (AMD EPYC).", "r²SCAN+rVV10 force constants by finite differences in VASP (5 atoms): 965 s on 8 vCPUs (Intel Xeon)."]}